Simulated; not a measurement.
{"material": "amorphous SiO₂/largely crystalline HfO₂ with an oxide layer of 75% Ga and 25% Pr", "family": "dipole layers between amorphous silica and largely crystalline hafnia", "design": {"dopant": "Ga", "codopant": "Pr", "share": 25}, "added_cations_1e14_per_cm2": {"Ga": 5.44, "Pr": 1.81}, "method": "Learned potentials made this structure. NEP89 quenched the two films, and PET-MAD relaxed them, and then, with every mass set to 25 u, melted the middle of the stack at 5000 K, held it at 3200 K for 4.5 ps, cooled it to 1400 K in 9 ps and then to 100 K, and relaxed it. r²SCAN in our DFT code at 500 eV (PAW, Γ point, dipole correction) then relaxed it for up to 12 steps, towards 0.12 eV/Å. Atoms tagged 0 stayed where the potentials put them, and those tagged 2 moved as one body. The undoped stacks' and crystalline oxides' values were calculated beforehand in our DFT code, with the same PAW files. A threshold shift is the vacuum step of a blank, which is the same stack with a layer of HfO₂, less this stack's. The learned potential is poor for open 4f shells, so it melted La in place of Pr, and only the DFT relaxation tells the two apart. There Pr is trivalent, with its 4f electrons held in the core, so their levels are left out of the gap.", "check_against_measurements": "This method missed its check: for six elements, differences between mean shifts were 0.32 V off, where 0.25 was allowed and predicting no change gives 0.44. That supports a large change's direction, and not its size. The other quantities are unchecked. No measured shift was compared for Ga. No measured shift was compared for Pr.", "limits": "There is no silicon channel, gate metal or fixed charge, and the layer was put at the interface by hand. The potentials have no explicit long-range electrostatics. PET-MAD's energies favour large dipoles more than r²SCAN's do, so it probably exaggerates differences between layers. The slab's free faces can set its gap. The melt's height is fixed by an assumed volume for each oxide, which the added thickness mostly repeats.", "note": "This is one small glass. Its step scatters from glass to glass by 0.6 to 1.2 V, depending on the layer, so only the mean of many is a prediction. A state's shares are as our DFT code divides it among the atoms, and another division would give other shares.", "caution": "Some of these results are doubtful; see the notes after them.", "zero_of_the_shifts": "The blank only adds HfO₂ to HfO₂, which should shift nothing, yet its vacuum step lies 0.26 ± 0.05 V from that of the stack with no layer, for an unknown cause. So the zero of these shifts is unsure by about that much, and those from the blank were mostly more negative than the measured ones. This layer's mean shift is negative from the blank and positive from the stack with no layer, so the calculation doesn't show which way it moves a threshold.", "threshold_shift_of_all_cells_V": {"mean": -0.034, "standard_error": 0.068, "cells": 127, "mean_from_the_stack_with_no_layer": 0.227}, "r2SCAN": {"vacuum_step_hafnia_less_silica_eV": -1.184, "slab_gap_eV": 4.243, "highest_filled_state_shares": {"Si": 0.01, "O": 0.94, "Hf": 0.03, "Ga": 0.02, "Pr": 0.0}, "lowest_empty_state_shares": {"Si": 0.05, "O": 0.57, "Hf": 0.12, "Ga": 0.07, "Pr": 0.19}, "threshold_shift_V": -0.733, "largest_force_left_eV_per_angstrom": 0.042, "dopants": {"Ga": {"effective_coordination_number": 3.95, "oxygen_bond_angstrom": 1.848, "share_of_its_oxygens_on_Si": 0.24, "share_of_its_oxygens_on_Hf": 0.71}, "Pr": {"effective_coordination_number": 4.73, "oxygen_bond_angstrom": 2.415, "share_of_its_oxygens_on_Si": 0.4, "share_of_its_oxygens_on_Hf": 0.6}}, "Si_O_Si_bridges": 44, "oxygens_on_one_Si": 8, "O_O_bonds": 0}, "structure_from_the_learned_potentials": {"cell_angstrom": [10.5, 10.5, 29.0], "elements": "Si Si O O Si O Si O O O O O Si O O O Si O O O O Si O O Si O O O O O Si O O O O O O Si O O Si O O O Si O O O O O O Si O Si O O O Si O Si Si O Si Si Si Si Si O Si O Si O O O O Hf O Hf O O Hf O O Hf Hf Hf O Hf Hf O Hf O O O O O O O O Hf Hf O O O Hf Hf O Hf O O O O O Hf O O Hf Hf O O O Hf O O O O O Hf O O O Hf Hf O O O O Hf Hf Hf O O O O O Ga O O O Ga O O Ga Ga O O O Ga O O Pr Pr O Ga", "tags": "11101100101010010100111100111001100011101110011100100000011110100000011022212222111112112111122221212221221222112112221111211121112221221121212111111111111111111111", "positions_angstrom": [[10.164, 7.362, 11.681], [9.674, 4.438, 11.39], [9.66, 7.568, 10.128], [8.092, 8.083, 7.877], [0.188, 2.786, 9.223], [9.343, 8.253, 12.722], [3.524, 4.917, 7.902], [3.116, 3.634, 6.958], [2.939, 8.417, 10.433], [4.098, 6.416, 5.411], [4.146, 3.205, 11.542], [0.769, 2.7, 5.981], [2.838, 7.459, 11.772], [2.774, 8.664, 6.38], [2.64, 6.227, 7.543], [7.661, 1.532, 9.83], [5.498, 5.743, 6.043], [0.081, 4.207, 10.04], [1.29, 6.825, 5.455], [4.812, 10.078, 5.975], [5.334, 8.998, 10.323], [4.16, 4.669, 10.747], [2.317, 9.963, 14.737], [3.711, 0.512, 10.866], [6.309, 0.128, 6.169], [5.06, 5.32, 7.549], [7.822, 6.708, 17.46], [3.5, 5.885, 11.586], [3.288, 4.493, 9.418], [6.863, 2.955, 7.612], [2.055, 2.389, 6.938], [5.192, 2.048, 9.406], [9.904, 5.828, 12.105], [10.346, 6.828, 7.796], [1.585, 2.335, 8.496], [8.13, 5.674, 8.89], [0.738, 1.008, 12.918], [7.483, 0.816, 11.283], [6.014, 1.369, 11.887], [6.619, 6.899, 5.987], [10.176, 1.738, 12.018], [10.423, 1.66, 10.381], [7.07, 7.043, 10.792], [3.594, 10.123, 8.41], [2.75, 7.057, 6.15], [8.054, 4.421, 11.101], [5.692, 4.948, 10.297], [7.559, 9.724, 11.108], [6.418, 1.572, 5.41], [9.166, 7.465, 5.555], [8.643, 1.227, 12.297], [3.431, 10.082, 6.803], [10.021, 4.987, 6.044], [7.791, 7.989, 6.269], [2.642, 0.963, 6.439], [6.151, 4.342, 5.435], [6.517, 0.387, 7.754], [2.882, 3.517, 16.138], [1.246, 7.47, 11.92], [3.877, 9.637, 9.961], [4.71, 1.782, 10.93], [9.66, 3.036, 7.965], [7.205, 5.514, 10.248], [9.029, 7.041, 8.716], [10.364, 6.546, 6.185], [6.956, 3.012, 5.979], [6.589, 1.735, 8.639], [8.534, 3.008, 5.582], [9.867, 3.431, 6.39], [10.112, 3.304, 12.422], [6.528, 8.49, 11.306], [7.341, 9.453, 5.716], [5.965, 7.412, 23.584], [8.357, 9.161, 21.577], [3.157, 0.412, 23.532], [0.29, 0.415, 18.075], [5.636, 2.162, 21.773], [9.774, 0.408, 22.062], [5.964, 0.413, 23.585], [3.108, 9.163, 21.575], [8.361, 5.046, 15.982], [1.974, 9.728, 17.562], [9.169, 1.892, 17.799], [8.149, 2.293, 19.456], [8.475, 5.737, 19.37], [7.108, 9.161, 23.162], [5.513, 8.064, 16.056], [5.61, 3.69, 18.171], [4.523, 7.412, 22.058], [1.234, 2.232, 18.059], [8.394, 8.955, 19.503], [9.654, 9.154, 17.868], [6.643, 3.996, 16.421], [5.636, 5.661, 21.772], [3.107, 2.163, 21.575], [0.715, 0.409, 23.588], [3.107, 5.665, 21.576], [4.322, 3.776, 19.895], [8.405, 3.913, 23.536], [5.678, 7.542, 18.254], [1.86, 5.659, 23.163], [5.964, 3.913, 23.586], [0.385, 9.161, 21.775], [2.889, 7.227, 15.798], [7.11, 5.661, 23.163], [1.86, 2.16, 23.163], [10.272, 6.694, 15.917], [7.109, 2.161, 23.163], [0.715, 3.91, 23.591], [3.155, 3.912, 23.531], [3.753, 2.868, 17.462], [9.61, 7.381, 19.939], [8.357, 2.163, 21.578], [3.343, 9.18, 16.109], [4.871, 0.192, 15.652], [3.157, 7.412, 23.534], [9.772, 7.41, 22.063], [4.524, 3.913, 22.058], [9.557, 4.924, 17.754], [7.129, 4.232, 19.387], [9.596, 3.836, 19.943], [3.185, 5.663, 19.441], [0.385, 5.66, 21.776], [1.847, 4.097, 19.58], [8.151, 8.818, 15.344], [4.365, 9.071, 17.998], [0.384, 2.16, 21.778], [2.802, 2.201, 19.448], [9.253, 0.381, 19.85], [6.966, 9.378, 18.105], [0.716, 7.41, 23.587], [1.861, 9.159, 23.162], [9.772, 3.91, 22.064], [1.583, 0.421, 19.725], [8.406, 7.412, 23.537], [8.406, 0.41, 23.535], [4.123, 0.527, 19.895], [3.028, 9.431, 19.428], [4.524, 0.413, 22.06], [6.606, 9.839, 16.222], [5.635, 9.163, 21.772], [1.707, 4.518, 16.682], [8.357, 5.664, 21.578], [7.019, 7.35, 19.754], [1.877, 6.708, 18.429], [1.466, 6.412, 16.636], [9.155, 3.475, 15.204], [4.792, 5.704, 18.081], [7.347, 1.122, 15.536], [0.427, 3.879, 18.383], [3.643, 7.872, 13.072], [6.363, 8.254, 12.919], [7.978, 7.772, 13.778], [1.33, 0.929, 14.625], [6.438, 1.918, 18.569], [7.515, 6.15, 14.516], [2.518, 2.275, 15.175], [9.146, 7.908, 16.631], [4.171, 7.49, 19.928], [4.061, 4.272, 15.271], [4.802, 6.514, 14.444], [5.394, 2.243, 14.859], [10.498, 0.754, 15.922], [9.007, 1.843, 15.918]]}, "structure_after_r2SCAN": {"cell_angstrom": [10.5, 10.5, 29.0], "elements": "Si Si O O Si O Si O O O O O Si O O O Si O O O O Si O O Si O O O O O Si O O O O O O Si O O Si O O O Si O O O O O O Si O Si O O O Si O Si Si O Si Si Si Si Si O Si O Si O O O O Hf O Hf O O Hf O O Hf Hf Hf O Hf Hf O Hf O O O O O O O O Hf Hf O O O Hf Hf O Hf O O O O O Hf O O Hf Hf O O O Hf O O O O O Hf O O O Hf Hf O O O O Hf Hf Hf O O O O O Ga O O O Ga O O Ga Ga O O O Ga O O Pr Pr O Ga", "tags": "11101100101010010100111100111001100011101110011100100000011110100000011022212222111112112111122221212221221222112112221111211121112221221121212111111111111111111111", "positions_angstrom": [[10.216, 7.358, 11.651], [9.681, 4.455, 11.383], [9.67, 7.549, 10.114], [8.092, 8.083, 7.877], [0.189, 2.807, 9.204], [9.434, 8.337, 12.631], [3.524, 4.917, 7.902], [3.116, 3.634, 6.958], [2.944, 8.362, 10.316], [4.098, 6.416, 5.411], [4.172, 3.174, 11.545], [0.769, 2.7, 5.981], [2.882, 7.456, 11.691], [2.774, 8.664, 6.38], [2.64, 6.227, 7.543], [7.664, 1.601, 9.823], [5.498, 5.743, 6.043], [0.09, 4.226, 10.029], [1.29, 6.825, 5.455], [4.812, 10.078, 5.975], [5.339, 9.02, 10.222], [4.18, 4.647, 10.747], [2.3, 10.044, 14.472], [3.7, 0.481, 10.871], [6.309, 0.128, 6.169], [5.06, 5.32, 7.549], [7.839, 6.917, 17.191], [3.557, 5.875, 11.591], [3.299, 4.488, 9.421], [6.863, 2.955, 7.612], [2.055, 2.389, 6.938], [5.174, 2.021, 9.388], [9.916, 5.838, 12.113], [10.346, 6.828, 7.796], [1.585, 2.335, 8.496], [8.13, 5.674, 8.89], [0.806, 1.007, 12.712], [7.501, 0.814, 11.233], [6.02, 1.344, 11.858], [6.619, 6.899, 5.987], [10.167, 1.728, 11.924], [10.362, 1.656, 10.296], [7.032, 7.053, 10.761], [3.594, 10.123, 8.41], [2.75, 7.057, 6.15], [8.059, 4.452, 11.117], [5.71, 4.91, 10.294], [7.59, 9.742, 10.937], [6.418, 1.572, 5.41], [9.166, 7.465, 5.555], [8.652, 1.196, 12.263], [3.431, 10.082, 6.803], [10.021, 4.987, 6.044], [7.791, 7.989, 6.269], [2.642, 0.963, 6.439], [6.151, 4.342, 5.435], [6.517, 0.387, 7.754], [2.898, 3.687, 15.82], [1.299, 7.405, 11.862], [3.861, 9.622, 9.935], [4.703, 1.744, 10.905], [9.66, 3.036, 7.965], [7.205, 5.519, 10.24], [9.029, 7.041, 8.716], [10.364, 6.546, 6.185], [6.956, 3.012, 5.979], [6.589, 1.735, 8.639], [8.534, 3.008, 5.582], [9.867, 3.431, 6.39], [10.106, 3.281, 12.368], [6.533, 8.54, 11.201], [7.341, 9.453, 5.716], [5.931, 7.664, 23.286], [8.323, 9.413, 21.279], [3.123, 0.664, 23.234], [0.289, 0.63, 17.799], [5.602, 2.414, 21.475], [9.74, 0.66, 21.764], [5.93, 0.665, 23.286], [3.074, 9.415, 21.277], [8.353, 5.222, 15.722], [1.98, 9.932, 17.285], [9.156, 2.122, 17.507], [8.139, 2.536, 19.157], [8.482, 5.973, 19.079], [7.074, 9.413, 22.864], [5.527, 8.255, 15.825], [5.607, 3.914, 17.867], [4.489, 7.664, 21.76], [1.23, 2.452, 17.768], [8.385, 9.197, 19.214], [9.667, 9.369, 17.602], [6.623, 4.195, 16.111], [5.602, 5.913, 21.474], [3.073, 2.415, 21.277], [0.681, 0.661, 23.29], [3.073, 5.917, 21.277], [4.312, 4.021, 19.591], [8.371, 4.165, 23.238], [5.672, 7.776, 17.988], [1.826, 5.911, 22.864], [5.93, 4.165, 23.288], [0.351, 9.413, 21.476], [2.937, 7.372, 15.557], [7.076, 5.913, 22.865], [1.826, 2.412, 22.864], [10.276, 6.9, 15.609], [7.075, 2.413, 22.865], [0.681, 4.162, 23.292], [3.121, 4.164, 23.233], [3.756, 3.085, 17.159], [9.602, 7.623, 19.648], [8.323, 2.415, 21.28], [3.36, 9.332, 15.843], [4.854, 0.351, 15.348], [3.123, 7.664, 23.236], [9.738, 7.662, 21.765], [4.49, 4.165, 21.76], [9.579, 5.147, 17.458], [7.129, 4.481, 19.048], [9.587, 4.087, 19.649], [3.179, 5.892, 19.136], [0.351, 5.912, 21.478], [1.843, 4.323, 19.281], [8.161, 9.024, 15.133], [4.391, 9.334, 17.73], [0.35, 2.412, 21.48], [2.797, 2.432, 19.152], [9.248, 0.628, 19.561], [6.969, 9.613, 17.829], [0.682, 7.662, 23.289], [1.827, 9.411, 22.864], [9.738, 4.162, 21.765], [1.58, 0.656, 19.438], [8.372, 7.664, 23.239], [8.372, 0.662, 23.237], [4.116, 0.782, 19.597], [3.032, 9.678, 19.134], [4.49, 0.665, 21.762], [6.598, 10.052, 15.951], [5.601, 9.415, 21.474], [1.716, 4.69, 16.326], [8.323, 5.916, 21.28], [7.018, 7.59, 19.474], [1.852, 6.871, 18.106], [1.467, 6.576, 16.309], [9.158, 3.675, 14.937], [4.796, 5.935, 17.782], [7.339, 1.321, 15.24], [0.431, 4.096, 18.09], [3.733, 8.002, 12.896], [6.387, 8.428, 12.814], [8.004, 7.941, 13.621], [1.371, 1.045, 14.422], [6.425, 2.147, 18.302], [7.471, 6.31, 14.27], [2.566, 2.411, 14.884], [9.182, 8.103, 16.385], [4.142, 7.727, 19.627], [4.072, 4.423, 14.931], [4.877, 6.629, 14.285], [5.36, 2.389, 14.507], [10.5, 0.952, 15.668], [9.0, 2.037, 15.63]]}, "notes_on_the_results": {"known_limit": "Where our DFT code holds a lanthanide's 4f shell in the core, it uses pslibrary's PAW files with an added f projector. That projector was set by agreement with VASP, so a repeat in VASP isn't wholly independent. "}, "run_times": ["melt and quench of 2 cells with the learned potential PET-MAD, 64 runs (164 atoms): 2,189 to 5,315 s each on 4 vCPUs (AMD EPYC, Intel Xeon).", "r²SCAN relaxation in our DFT code, 127 runs (164 atoms): 112 to 1,288 s each on 16 vCPUs (AMD EPYC, Intel Xeon).", "HSE06 single point in our DFT code, 4 runs (164 atoms): 423 to 804 s each on 16 vCPUs (AMD EPYC, Intel Xeon).", "r²SCAN relaxation in our DFT code (164 atoms): 599 s on 16 vCPUs (AMD EPYC)."]}